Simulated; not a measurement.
{"formula": "Mg4HfNb3N8", "space_group": "R-3m", "property": "orbital make-up of the electronic states", "method": {"name": "r²SCAN, with Löwdin's projections of the states", "program": "our DFT code", "known_error": "In our tests on 61 crystals, our DFT code and VASP agreed within 0.05 eV on a centre and 1 point on a share nine times in ten, but another choice of orbitals often changes a share by 10 to 60% of itself, and typically moves a centre by 0.1 eV, or by 0.3 for an early metal's d and 0.7 for a metal's p."}, "notes": ["Our DFT code projects the states on free atoms' orbitals, made orthogonal by Löwdin's method, and our own script averages over energy, so counts and shares are approximate.", "A shell's centre is the mean energy of the middle 80% of its filled states, over all its element's atoms, and its marks are the means around their 10% and 90% points. Its count includes its share of the bonds, so a formally empty shell has one too.", "What a shell has below the lowest energy that is counted, as in the 2s bands of N, O and F, is left out, so its count can be short.", "Energies are from the Fermi level, and states are counted down to −12 eV. A shell may have gaps between its marks, so its centre is a mean and needn't be a level. Weight in a distant band can pull a mark far out, and the centre too.", "Densities of states are of both spins, and are converged to about 5%, except beside narrow peaks and in dips. Those at the Fermi level are averaged over about 0.1 eV, so beside a steep edge they take in its tail.", "The rest of the states lies in shells that aren't named, such as most elements' outer s, or in no orbital, as between the atoms. Most metals' empty p shells aren't projected on, so their neighbours' counts and shares take in part of that weight.", "These states are calculated without spin–orbit coupling, which would split Hf 5d."], "structure": {"cell": {"a": 6.172, "c": 15.439}, "sites": [["Mg", "3a", 0, 0, 0], ["Mg", "9e", 0.5, 0, 0], ["Hf", "3b", 0, 0, 0.5], ["Nb", "9d", 0.5, 0, 0.5], ["N", "6c", 0, 0, 0.2484], ["N", "18h", 0.1651, 0.8349, 0.0861]], "relaxed_in": "r²SCAN", "starting_structure": "a calculated one from the Alexandria database"}, "values": {"filled_shells": {"Hf 5d": {"electrons_per_atom": 2.2, "centre_eV": -5.15, "lower_mark_eV": -7.1, "upper_mark_eV": -2.4}, "Nb 4d": {"electrons_per_atom": 3.2, "centre_eV": -4.67, "lower_mark_eV": -7.0, "upper_mark_eV": -0.5}, "N 2p": {"electrons_per_atom": 4.4, "centre_eV": -4.6, "lower_mark_eV": -6.8, "upper_mark_eV": -2.8}}, "states_at_the_fermi_level_per_eV_per_atom": 0.25, "mean_states_per_eV_per_atom_in_ranges_from_the_fermi_level": {"−1.5 to 0 eV": 0.12, "−0.3 to 0 eV": 0.24, "0 to 0.3 eV": 0.27, "0 to 1.5 eV": 0.36}, "shares_at_the_fermi_level_percent": {"Nb 4d": 60, "N 2p": 28, "Hf 5d": 6, "the rest": 6}, "states_at_the_fermi_level_per_eV_per_atom_of_its_element": {"Hf 5d": 0.22, "Nb 4d": 0.79, "N 2p": 0.14}}, "ground_state": {"method": "r²SCAN", "program": "our DFT code", "energy_above_hull_meV_per_atom": 85, "magnetic_order": "none"}, "notes_on_the_results": {"notes": ["Within 1.5 eV of the Fermi level the density of states, per eV and atom and averaged over about 0.1 eV, is highest (0.56) at +0.60 eV. Unaveraged, it is under 0.002, as in a gap or a very light band, from about −1.92 to −1.42 eV."]}, "run_times": {"this_property": ["Our DFT code, r²SCAN single point with density of states (16 atoms, 7×7×7 k-mesh, 13×13×13 k-mesh for the density of states): 25 s on 16 vCPUs (AMD EPYC)."]}}